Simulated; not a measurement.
{"formula": "La6MnGe2S14", "space_group": "P3", "property": "band gap and magnetic moments under pressure", "method": {"name": "r²SCAN, from cells of slightly less and more volume with the shape and atoms relaxed, at 0 K", "program": "dft", "known_error": "In our tests of r²SCAN on nine mostly stiff crystals without moments, the gap's dE/d ln V was on average 1.0 eV from the measured one and its dE/dP 7 meV per GPa, though a soft crystal's error per GPa can be many times that, and those tests say nothing of a magnet's slopes."}, "notes": ["The remaining notes are on the crystal's structure and ground state.", "r²SCAN can choose the wrong magnetic order, or give one to a crystal that really has none."], "caution": "The crystal's structure or ground state is in some doubt; see the notes after the results.", "values": {"gap_slope_with_pressure_meV_per_GPa": -21.6, "gap_slope_with_log_volume_eV": 1.38, "least_direct_gap_slope_with_log_volume_eV": 1.09, "log_moment_slope_with_log_volume": 0.02, "hydrostatic_bulk_modulus_GPa": 64.1}, "structure": {"cell": {"a": 10.392, "c": 5.843}, "sites": [["La", "3d", 0.1245, 0.3567, 0], ["La", "3d", 0.3563, 0.2307, 0.5061], ["Mn", "1a", 0, 0, 0.2395], ["Ge", "1b", "1/3", "2/3", 0.5827], ["Ge", "1c", "2/3", "1/3", 0.0909], ["S", "1b", "1/3", "2/3", 0.2103], ["S", "1c", "2/3", "1/3", 0.7178], ["S", "3d", 0.0864, 0.2436, 0.4753], ["S", "3d", 0.1089, 0.5883, 0.732], ["S", "3d", 0.2435, 0.1595, 0], ["S", "3d", 0.5216, 0.1084, 0.2381]], "relaxed_in": "r²SCAN", "starting_structure": "a guess, made by putting other elements into another crystal's structure, and relaxing or resizing it with learned potentials"}, "ground_state": {"method": "r²SCAN", "program": "dft", "energy_above_hull_meV_per_atom": 0, "band_gap_eV": 1.79, "magnetic_order": "antiferromagnetic"}, "notes_on_the_results": {"notes": ["With 2% less and more volume (steps of 0.02 in ln V), and the shape and atoms relaxed, in the same magnetic order, the pressure changes by +1.34 and −1.23 GPa, which is a bulk modulus of 64.1 GPa. Each 1% of volume changes a by 0.33% and c by 0.34%.", "The r²SCAN gap changes by −29 meV when squeezed and by +26 meV when stretched, so dE/d ln V is 1.38 eV and dE/dP is −21.6 meV per GPa.", "The least direct gap changes by −23 meV when squeezed and by +21 meV when stretched, so its dE/d ln V is 1.09 eV and its dE/dP is −17.0 meV per GPa.", "The integral of the spin density's size, which is 0.22 μB per atom, changes by −0.05% when squeezed and by +0.04% when stretched, so d ln m/d ln V is 0.02.", "The remaining notes are on the crystal's structure and ground state.", "Without a U, the gap in r²SCAN of a compound with moments on an open d shell can be several times too narrow."]}, "run_times": {"this_property": ["r²SCAN relaxation in a fixed cell, 11 runs (46 atoms, 48 k-points, spin-polarised): from 5.2 min (3 steps) to 11 min (5 steps) on 16 vCPUs (AMD EPYC), summing to 86 min.", "r²SCAN single point with band energies, 3 runs (46 atoms, 48 k-points, bands at 73 k-points, spin-polarised): 4.6 to 5.7 min each on 16 vCPUs (AMD EPYC), summing to 16 min.", "Together these used 27 vCPU-hours."]}}